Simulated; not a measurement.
{"formula": "PtSnS", "space_group": "Pca2_1", "property": "core-level shift in X-ray photoemission", "of": {"line": "Sn 3d", "reference": "white tin, in space group 141"}, "method": {"name": "r²SCAN without spin–orbit coupling, with a core electron taken out of one atom in a supercell of 24 atoms, and the valence electrons relaxed (ΔSCF). Our own script subtracts the reference crystal's result", "program": "VASP 6.6.1, with our DFT code and pydefect 0.10.1 for a charged supercell's images", "known_error": "In our tests on 31 lines of mostly covalent crystals with a gap and no oxygen or halogen, it missed the measured shifts by 0.3 eV on average, usually too high, and by about 0.9 in diamond, AlN and ZnS, while in ionic oxides most shifts were about 1 eV too high."}, "notes": ["The hole leaves the supercell charged. The screening part includes a correction of +0.16 eV for its periodic images, with the electrons' permittivity of 16.6 to 17.3 that our DFT code gives in r²SCAN.", "Counted from the valence band's top, as the known error's measurements of such crystals are too, a shift tells as much of that top as of the atom's charge. Counted from the Fermi level, as most spectra are, the line would lie higher by up to that top's real distance from the conduction band. The top is r²SCAN's, whose error differs between kinds of state, so a small shift between two crystals with unlike tops may be the functional's.", "A positive shift is a higher binding energy than the reference's. The initial-state part is from the level's depth in the ground state, and the screening part is positive where the hole is screened less well than in the reference. Satellites, vibrations and surfaces are left out.", "The level's depth is from the crystal's own cell, and the screening part from two runs of the supercell with the same settings, with the hole and without. There the hole's atom is a species of its own, and the others may have softer PAW files.", "The reference was calculated at its measured structure."], "values": {"binding_energy_from_the_valence_band_top_eV": 484.88, "binding_energy_shift_eV": -0.02, "initial_state_part_eV": -0.58, "screening_part_eV": 0.56, "counted_from": "the valence band's top", "reference_counted_from": "the Fermi level"}, "structure": {"cell": {"a": 6.165, "b": 6.174, "c": 6.144}, "sites": [["Pt", "4a", 0.0072, 0.2359, 0], ["Sn", "4a", 0.1163, 0.6334, 0.1131], ["S", "4a", 0.1196, 0.1277, 0.3787]], "relaxed_in": "r²SCAN", "starting_structure": "a calculated one from the Open Quantum Materials Database"}, "ground_state": {"method": "r²SCAN", "program": "our DFT code", "energy_above_hull_meV_per_atom": 0, "magnetic_order": "none"}, "notes_on_the_results": {"notes": ["The remaining notes are on the crystal's structure and ground state.", "At its size, the gap in r²SCAN is typically 20 to 40% too narrow, by our tests, and can be under half the real one."]}, "run_times": {"this_property": ["Our DFT code, r²SCAN DFPT permittivity and Born charges with their ground state (12 atoms, 128 k-points, further k-points of its own for the field's response): 53 s on 16 vCPUs (AMD EPYC).", "pydefect, image-charge correction: 2 s on 4 vCPUs (AMD EPYC).", "Its runs, timed or not, include those on its reference."]}}